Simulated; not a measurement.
{"formula": "MnFe2Ir", "space_group": "P4/mmm", "property": "relaxed structure and formation energy", "method": {"name": "r²SCAN", "program": "dft", "known_error": "On magnetic metals in our tests, it missed measured formation enthalpies by 0.08 eV per atom and volumes by 2% on average. Its competing phases and elements may have used any of our builds. Put on one zero, their energies agreed within 0.13 meV per atom in nine of ten, but about one magnetic run in fifty ended in another state."}, "notes": ["A learned potential took the relaxation's first steps, and DFT finished it. No distortion of lower symmetry was looked for, except any that an order of spins or orbitals brings, so the crystal may be unstable against one.", "The values with spin–orbit coupling rest on a further run, with no atom moved and the spins started along c. All the others leave it out.", "The hull is built from a list of measured and predicted phases of these elements, in the same method. Most of those were relaxed by a learned potential and then loosely by DFT, which in a few left the potential's cell as it was.", "In our tests the cohesive energies of 22 transition metals missed by 0.4 eV per atom on average, and a compound carries its elements' errors in proportion.", "The states at the Fermi level are averaged over about 0.1 eV.", "The formation energy is relative to antiferromagnetic δ-Mn (lower in r²SCAN than its usual form), ferromagnetic bcc Fe and fcc Ir.", "Our list of phases has no other structure of this formula, so none was compared.", "r²SCAN puts the magnetic metals Cr, Fe and Co too low in energy beside many of their compounds, so one that has been made can seem unstable, most of all where that element is among its competing phases. In our tests, the formation energies of CoSb, Co₂P, Zr₂Co, HfCo₂, FeGe, FeSi and Cr₃Si lay about 0.1 to 0.2 eV per atom above measured ones, but those of Pt's alloys with Cr or Fe (CrPt₃, FePt, FePt₃ and Fe₃Pt) lay about as far below.", "r²SCAN can give a metal moments that are too large, or that the real one lacks, and can choose the wrong order."], "values": {"formation_energy_eV_per_atom": -0.192, "energy_above_hull_meV_per_atom": 51, "cohesive_energy_eV_per_atom": 5.11, "band_gap_eV": 0.0, "states_at_fermi_level_per_eV_per_atom": 0.47, "unenhanced_sommerfeld_coefficient_mJ_per_K2_per_mol_of_atoms": 1.11, "density_g_per_cm3": 11.6, "volume_Å3_per_atom": 12.85, "magnetic_order": "ferrimagnetic", "kind_of_order_is_decided_in_this_method": true, "net_moment_μB_per_formula_unit": 1.85, "formation_energy_with_spin_orbit_eV_per_atom": -0.191, "band_gap_with_spin_orbit_eV": 0.0, "states_at_fermi_level_with_spin_orbit_per_eV_per_atom": 0.47, "dimensions_of_bonding": 3, "is_polar": false, "nearest_neighbours_Å": {"Fe–Fe": 2.58, "Mn–Ir": 2.58}, "neighbours": {"Mn": "4 Ir at 2.58 Å and 8 Fe at 2.65 Å [cuboctahedron]", "Fe": "4 Fe at 2.58 Å, 4 Mn at 2.65 Å and 4 Ir at 2.65 Å [cuboctahedron]", "Ir": "4 Mn at 2.58 Å and 8 Fe at 2.65 Å [cuboctahedron]"}, "shortest_distances_of_other_pairs_Å": {"Mn–Mn": 3.65, "Ir–Ir": 3.65}, "lowest_mixture_of_other_formulas": [{"formula": "Fe7Ir", "space_group": "Im-3m", "share_of_atoms": 0.571, "formation_energy_eV_per_atom": -0.096, "structure_is_by_analogy": true}, {"formula": "Mn2Ir", "space_group": "Cmcm", "share_of_atoms": 0.214, "formation_energy_eV_per_atom": -0.408, "structure_is_from": "Alexandria"}, {"formula": "MnIr", "space_group": "P4/mmm", "share_of_atoms": 0.214, "formation_energy_eV_per_atom": -0.471, "structure_is_by_analogy": true}], "energy_above_that_mixture_meV_per_atom": 51}, "structure": {"cell": {"a": 3.653, "c": 3.851}, "sites": [["Mn", "1a", 0, 0, 0], ["Fe", "2e", 0, 0.5, 0.5], ["Ir", "1c", 0.5, 0.5, 0]], "relaxed_in": "r²SCAN", "before_relaxation": {"source": "a calculated one from the Alexandria database", "space_group": "P4/mmm", "cell": {"a": 3.66, "c": 3.75}, "sites": [["Mn", "1a", 0, 0, 0], ["Fe", "2e", 0, 0.5, 0.5], ["Ir", "1c", 0.5, 0.5, 0]]}}, "run_times": {"relaxation_and_ground_state": ["The learned potential PET-OMat, first guess at the structure, which DFT may not use (4 atoms): 7 s on 4 vCPUs (Intel Xeon).", "r²SCAN single point, 10 runs (spin-polarised): from 6 s (4 atoms, 192 k-points) to 23 s (8 atoms, 432 k-points, light settings) on 4 vCPUs (AMD EPYC), summing to 2.1 min.", "r²SCAN single point (8 atoms, 432 k-points, spin-polarised, light settings): 9 s on 16 vCPUs (AMD EPYC).", "r²SCAN relaxation, 3 runs (4 atoms, 686 k-points, spin-polarised): from 11 s (2 steps) to 18 s (8 steps) on 4 vCPUs (AMD EPYC), summing to 43 s.", "r²SCAN relaxation, 4 runs (4 atoms, spin-polarised): from 7 s (686 k-points, 2 steps) to 19 s (3,920 k-points, 6 steps) on 16 vCPUs (AMD EPYC), summing to 55 s.", "r²SCAN single point (4 atoms, 810 k-points, spin-polarised, light settings): 30 s on 4 vCPUs (AMD EPYC).", "r²SCAN single point with band energies (4 atoms, 3,888 k-points, bands at 356 k-points, spin-polarised): 10 s on 16 vCPUs (AMD EPYC).", "r²SCAN single point with density of states (4 atoms, 2,662 k-points, spin-polarised): 22 s on 4 vCPUs (AMD EPYC).", "r²SCAN+SOC single point with density of states (4 atoms, 2,662 k-points): 21 s on 16 vCPUs (AMD EPYC).", "Together these used 41 vCPU-minutes."]}}